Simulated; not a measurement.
{"formula": "Ca2PdO3", "space_group": "Immm", "property": "band gap under pressure", "method": {"name": "r²SCAN, from cells of slightly less and more volume with the shape and atoms relaxed, at 0 K", "program": "dft", "known_error": "In our tests of r²SCAN on nine mostly stiff crystals without moments, the gap's dE/d ln V was on average 1.0 eV from the measured one and its dE/dP 7 meV per GPa, though a soft crystal's error per GPa can be many times that."}, "caution": "Some of these results are doubtful; see the notes after them.", "structure": {"cell": {"a": 3.282, "b": 3.92, "c": 12.24}, "sites": [["Ca", "4i", 0, 0, 0.3507], ["Pd", "2a", 0, 0, 0], ["O", "2d", 0.5, 0, 0.5], ["O", "4i", 0, 0, 0.1656]], "relaxed_in": "r²SCAN", "starting_structure": "a calculated one from the Alexandria database"}, "values": {"gap_slope_with_pressure_meV_per_GPa": 1.5, "gap_slope_with_log_volume_eV": -0.18, "least_direct_gap_slope_with_log_volume_eV": -1.42, "hydrostatic_bulk_modulus_GPa": 116}, "ground_state": {"method": "r²SCAN", "program": "dft", "energy_above_hull_meV_per_atom": 59, "band_gap_eV": 0.5, "magnetic_order": "none"}, "notes_on_the_results": {"notes": ["With 2% less and more volume (steps of 0.02 in ln V), and the shape and atoms relaxed, the pressure changes by +2.41 and −2.22 GPa, which is a bulk modulus of 116 GPa. Each 1% of volume changes a by 0.58%, b by 0.22% and c by 0.20%.", "The r²SCAN gap changes by +3 meV when squeezed and by −4 meV when stretched, so dE/d ln V is −0.18 eV and dE/dP is 1.5 meV per GPa.", "The least direct gap changes by +28 meV when squeezed and by −29 meV when stretched, so its dE/d ln V is −1.42 eV and its dE/dP is 12.3 meV per GPa.", "A slope of under 1 eV in the volume is within the method's error, so even its sign is unsure.", "The remaining notes are on the crystal's structure and ground state.", "In our tests on compounds of Rh, Ir, Pd, Pt or Au with oxygen or a halogen, so narrow a gap in r²SCAN was typically 45 to 65% narrower than HSE06's, which may itself be too wide."]}, "run_times": {"this_property": ["r²SCAN relaxation in a fixed cell, 6 runs (6 atoms, 480 k-points): from 12 s (1 step) to 18 s (4 steps) on 4 vCPUs (AMD EPYC), summing to 83 s.", "r²SCAN single point with band energies, 3 runs (6 atoms, 288 k-points): from 8 s (bands at 61 k-points) to 9 s (bands at 63 k-points) on 4 vCPUs (AMD EPYC), summing to 26 s.", "Together these used 7.3 vCPU-minutes."]}}